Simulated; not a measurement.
{"material": "amorphous SiO₂/largely crystalline HfO₂ with an oxide layer of 50% Ba and 50% Th", "family": "dipole layers between amorphous silica and largely crystalline hafnia", "design": {"dopant": "Ba", "codopant": "Th", "share": 50}, "added_cations_1e14_per_cm2": {"Ba": 3.63, "Th": 3.63}, "method": "Learned potentials made this structure. NEP89 quenched the two films, and PET-MAD relaxed them, and then, with every mass set to 25 u, melted the middle of the stack at 5000 K, held it at 3200 K for 4.5 ps, cooled it to 1400 K in 9 ps and then to 100 K, and relaxed it. r²SCAN at 500 eV (PAW, Γ point, dipole correction) then relaxed it for up to 12 steps, towards 0.12 eV/Å. Atoms tagged 0 stayed where the potentials put them, and those tagged 2 moved as one body. The undoped stacks' and crystalline oxides' values were calculated beforehand in the DFT code, with the same PAW files. A threshold shift is the vacuum step of a blank, which is the same stack with a layer of HfO₂, less this stack's.", "check_against_measurements": "This method missed its check: for six elements, differences between mean shifts were 0.32 V off, where 0.25 was allowed and predicting no change gives 0.44. That supports a large change's direction, and not its size. The other quantities are unchecked. No measured shift was compared for Ba. No measured shift was compared for Th.", "limits": "There is no silicon channel, gate metal or fixed charge, and the layer was put at the interface by hand. The potentials have no explicit long-range electrostatics. PET-MAD's energies favour large dipoles more than r²SCAN's do, so it probably exaggerates differences between layers. The slab's free faces can set its gap. The melt's height is fixed by an assumed volume for each oxide, which the added thickness mostly repeats.", "note": "This is one small glass. Its step scatters from glass to glass by 0.6 to 1.2 V, depending on the layer, so only the mean of many is a prediction. A state's shares are as the DFT code divides it among the atoms, and another division would give other shares.", "zero_of_the_shifts": "The blank only adds HfO₂ to HfO₂, which should shift nothing, yet its vacuum step lies 0.26 ± 0.05 V from that of the stack with no layer, for an unknown cause. So the zero of these shifts is unsure by about that much, and those from the blank were mostly more negative than the measured ones.", "threshold_shift_of_all_cells_V": {"mean": -1.018, "standard_error": 0.074, "cells": 128, "mean_from_the_stack_with_no_layer": -0.753}, "r2SCAN": {"vacuum_step_hafnia_less_silica_eV": -1.202, "slab_gap_eV": 3.908, "highest_filled_state_shares": {"O": 0.94, "Si": 0.04, "Hf": 0.0, "Ba": 0.01, "Th": 0.0}, "lowest_empty_state_shares": {"O": 0.38, "Si": 0.0, "Hf": 0.52, "Ba": 0.0, "Th": 0.1}, "threshold_shift_V": 0.454, "largest_force_left_eV_per_angstrom": 0.042, "dopants": {"Ba": {"effective_coordination_number": 6.44, "oxygen_bond_angstrom": 2.828, "share_of_its_oxygens_on_Si": 0.62, "share_of_its_oxygens_on_Hf": 0.54}, "Th": {"effective_coordination_number": 5.62, "oxygen_bond_angstrom": 2.356, "share_of_its_oxygens_on_Si": 0.2, "share_of_its_oxygens_on_Hf": 0.84}}, "Si_O_Si_bridges": 41, "oxygens_on_one_Si": 14, "O_O_bonds": 0}, "structure_from_the_learned_potentials": {"cell_angstrom": [10.5, 10.5, 30.0], "elements": "O Si Si O Si Si O O O O O O O O Si Si O Si O O Si O Si O O O O O O O O O Si Si Si Si O Si O O O O O O O O O Si Si Si O O Si O Si Si Si O O Si O Si O O O O O O O O Si O O O O Hf O Hf Hf O O Hf O O Hf O O O O O O O O O Hf O O O O Hf Hf O Hf Hf Hf O O Hf O Hf O O Hf Hf Hf O Hf O Hf Hf O Hf O O O O O O O O O O O O Hf O O Hf O O Hf Hf O O Ba O O O Th O O O O Th O O O Th O O Th Ba Ba Ba", "tags": "00111101010010011110101010000111100000111001111110000100010111100000100121211221211121122222111212121221122221222221121211111112212111122221121211111111111111111111", "positions_angstrom": [[3.792, 8.636, 7.837], [7.759, 6.128, 6.104], [10.451, 1.377, 9.652], [6.271, 7.547, 12.733], [0.212, 8.706, 9.195], [0.903, 7.528, 11.7], [2.529, 9.743, 5.908], [3.142, 4.248, 12.386], [0.84, 8.974, 7.712], [9.663, 7.439, 9.09], [9.82, 1.981, 8.24], [0.315, 0.647, 6.22], [1.323, 8.43, 10.348], [5.934, 2.507, 5.814], [5.158, 8.145, 8.579], [9.149, 2.562, 12.407], [1.556, 1.798, 10.082], [3.066, 1.218, 9.368], [10.389, 3.05, 13.271], [5.305, 6.587, 8.196], [9.762, 0.182, 16.991], [7.894, 6.068, 7.715], [3.045, 5.416, 11.325], [7.062, 10.428, 5.768], [6.557, 3.246, 9.789], [6.581, 5.103, 5.656], [7.075, 1.338, 7.966], [5.059, 8.904, 5.531], [7.426, 7.683, 5.695], [5.481, 8.149, 10.175], [1.669, 8.067, 13.056], [6.288, 0.818, 10.509], [7.377, 4.356, 10.672], [0.003, 4.905, 6.243], [1.467, 10.311, 6.993], [2.9, 5.617, 6.037], [6.392, 8.9, 7.836], [5.436, 4.038, 6.122], [4.071, 6.634, 11.773], [3.788, 4.948, 9.924], [3.151, 9.858, 14.363], [0.161, 3.307, 6.09], [8.515, 2.015, 5.917], [6.382, 5.63, 10.97], [1.561, 6.067, 11.286], [5.192, 1.971, 12.783], [3.672, 0.791, 10.839], [5.152, 0.779, 11.727], [6.122, 1.773, 9.193], [7.073, 1.446, 6.348], [10.377, 5.223, 7.842], [4.625, 1.343, 8.545], [3.629, 8.592, 6.201], [8.688, 4.946, 9.908], [6.535, 8.962, 6.197], [9.963, 1.967, 6.62], [4.356, 5.309, 8.461], [5.212, 5.733, 16.722], [9.2, 5.596, 5.522], [2.454, 8.376, 14.415], [9.855, 7.686, 11.929], [5.596, 7.023, 11.375], [10.119, 10.226, 9.624], [1.372, 5.433, 5.569], [4.016, 4.548, 5.45], [2.956, 5.472, 7.663], [5.168, 4.098, 7.737], [2.117, 0.875, 8.067], [8.305, 1.416, 13.205], [3.246, 7.139, 5.63], [9.157, 5.873, 8.695], [9.592, 1.899, 10.926], [4.278, 7.42, 24.55], [6.044, 10.488, 14.93], [0.78, 10.234, 24.505], [7.811, 2.512, 18.265], [9.058, 4.237, 18.557], [0.78, 3.614, 23.015], [4.28, 8.866, 23.028], [6.722, 8.34, 18.293], [6.032, 5.029, 22.533], [0.3, 7.793, 18.265], [2.83, 4.122, 18.857], [5.996, 3.697, 18.558], [4.279, 3.614, 23.017], [3.366, 1.041, 19.248], [2.718, 2.341, 16.716], [6.032, 10.279, 22.543], [0.779, 4.98, 24.49], [7.778, 10.234, 24.504], [7.782, 4.981, 24.49], [2.53, 5.028, 22.534], [0.009, 6.564, 19.853], [6.645, 7.937, 15.452], [2.388, 10.034, 20.331], [7.777, 2.176, 24.546], [2.005, 9.205, 18.532], [7.777, 7.421, 24.548], [6.693, 1.171, 17.191], [6.029, 6.276, 24.12], [3.532, 7.038, 16.828], [4.278, 2.174, 24.548], [0.78, 8.868, 23.03], [4.068, 3.829, 17.069], [5.271, 8.818, 14.168], [2.53, 2.499, 22.733], [9.53, 7.753, 22.738], [7.78, 8.867, 23.029], [9.528, 10.28, 22.548], [9.311, 10.235, 20.427], [6.029, 7.753, 22.737], [2.529, 10.28, 22.546], [9.529, 6.275, 24.12], [9.528, 1.032, 24.129], [2.529, 6.276, 24.12], [0.662, 9.037, 20.871], [9.598, 4.857, 20.359], [0.78, 2.176, 24.545], [2.521, 2.603, 20.192], [6.029, 1.029, 24.127], [4.169, 8.949, 20.845], [5.975, 4.574, 20.405], [4.213, 7.265, 18.724], [5.029, 3.079, 15.485], [9.426, 1.765, 17.21], [4.22, 3.506, 20.947], [7.813, 8.989, 20.837], [9.529, 2.501, 22.734], [4.284, 10.232, 24.502], [4.725, 6.175, 20.795], [4.281, 4.98, 24.49], [1.869, 6.566, 18.042], [0.852, 3.94, 20.781], [1.121, 1.154, 20.481], [5.766, 7.856, 20.0], [9.53, 5.028, 22.532], [6.028, 2.5, 22.734], [7.778, 3.615, 23.015], [2.53, 7.754, 22.738], [7.81, 3.883, 20.912], [6.69, 9.559, 16.727], [2.529, 1.031, 24.128], [7.018, 6.154, 19.619], [0.78, 7.42, 24.549], [5.007, 5.112, 13.94], [7.968, 3.711, 12.044], [4.514, 9.052, 16.628], [1.856, 8.108, 15.901], [7.392, 5.999, 17.271], [2.896, 5.108, 16.118], [5.324, 9.847, 12.405], [8.356, 1.313, 19.755], [8.586, 9.981, 16.145], [2.855, 0.122, 16.874], [9.818, 9.744, 18.42], [7.733, 3.873, 16.234], [0.712, 0.135, 16.308], [2.645, 6.061, 20.141], [3.809, 7.384, 14.539], [9.476, 6.868, 17.15], [6.87, 2.043, 14.931], [0.39, 3.99, 16.399], [8.225, 9.512, 11.906], [2.254, 2.01, 12.988]]}, "structure_after_r2SCAN": {"cell_angstrom": [10.5, 10.5, 30.0], "elements": "O Si Si O Si Si O O O O O O O O Si Si O Si O O Si O Si O O O O O O O O O Si Si Si Si O Si O O O O O O O O O Si Si Si O O Si O Si Si Si O O Si O Si O O O O O O O O Si O O O O Hf O Hf Hf O O Hf O O Hf O O O O O O O O O Hf O O O O Hf Hf O Hf Hf Hf O O Hf O Hf O O Hf Hf Hf O Hf O Hf Hf O Hf O O O O O O O O O O O O Hf O O Hf O O Hf Hf O O Ba O O O Th O O O O Th O O O Th O O Th Ba Ba Ba", "tags": "00111101010010011110101010000111100000111001111110000100010111100000100121211221211121122222111212121221122221222221121211111112212111122221121211111111111111111111", "positions_angstrom": [[3.792, 8.636, 7.837], [7.759, 6.128, 6.104], [10.449, 1.385, 9.666], [6.197, 7.427, 12.663], [0.159, 8.705, 9.161], [0.72, 7.228, 11.499], [2.529, 9.743, 5.908], [3.169, 4.199, 12.362], [0.84, 8.974, 7.712], [9.594, 7.466, 8.992], [9.82, 1.981, 8.24], [0.315, 0.647, 6.22], [1.214, 8.281, 10.307], [5.934, 2.507, 5.814], [5.158, 8.145, 8.579], [9.07, 2.477, 12.418], [1.548, 1.796, 10.077], [3.053, 1.236, 9.368], [10.275, 2.938, 13.36], [5.305, 6.587, 8.196], [9.201, -0.099, 16.736], [7.894, 6.068, 7.715], [3.021, 5.308, 11.25], [7.062, 10.428, 5.768], [6.566, 3.191, 9.787], [6.581, 5.103, 5.656], [7.075, 1.338, 7.966], [5.059, 8.904, 5.531], [7.426, 7.683, 5.695], [5.487, 8.134, 10.158], [1.377, 7.732, 12.894], [6.287, 0.725, 10.464], [7.389, 4.31, 10.64], [0.003, 4.905, 6.243], [1.467, 10.311, 6.993], [2.9, 5.617, 6.037], [6.392, 8.9, 7.836], [5.436, 4.038, 6.122], [3.998, 6.595, 11.628], [3.807, 4.818, 9.888], [2.872, 9.558, 14.117], [0.161, 3.307, 6.09], [8.515, 2.015, 5.917], [6.353, 5.564, 10.891], [1.5, 5.84, 11.069], [5.247, 1.845, 12.731], [3.66, 0.779, 10.828], [5.138, 0.675, 11.651], [6.118, 1.732, 9.191], [7.073, 1.446, 6.348], [10.377, 5.223, 7.842], [4.625, 1.343, 8.545], [3.629, 8.592, 6.201], [8.692, 4.91, 9.881], [6.535, 8.962, 6.197], [9.963, 1.967, 6.62], [4.356, 5.309, 8.461], [4.792, 5.383, 16.41], [9.2, 5.596, 5.522], [2.205, 8.067, 14.187], [9.658, 7.304, 11.686], [5.546, 6.943, 11.286], [10.138, 10.228, 9.632], [1.372, 5.433, 5.569], [4.016, 4.548, 5.45], [2.956, 5.472, 7.663], [5.168, 4.098, 7.737], [2.117, 0.875, 8.067], [8.192, 1.305, 13.144], [3.246, 7.139, 5.63], [9.157, 5.873, 8.695], [9.579, 1.901, 10.932], [3.721, 6.839, 24.21], [5.482, 10.285, 14.908], [0.223, 9.653, 24.166], [7.292, 2.061, 18.362], [8.454, 3.862, 18.236], [0.223, 3.033, 22.676], [3.723, 8.285, 22.688], [6.246, 7.948, 18.112], [5.475, 4.448, 22.194], [-0.198, 7.421, 18.09], [2.306, 3.666, 18.527], [5.473, 3.319, 18.228], [3.722, 3.032, 22.678], [2.803, 0.599, 18.907], [2.351, 1.957, 16.191], [5.475, 9.698, 22.204], [0.222, 4.398, 24.151], [7.22, 9.652, 24.165], [7.225, 4.4, 24.151], [1.973, 4.447, 22.195], [-0.5, 6.068, 19.591], [6.256, 7.705, 15.318], [1.869, 9.582, 20.0], [7.22, 1.595, 24.206], [1.455, 8.82, 18.208], [7.22, 6.839, 24.209], [6.193, 0.818, 17.229], [5.472, 5.695, 23.781], [3.099, 6.656, 16.567], [3.72, 1.593, 24.209], [0.223, 8.286, 22.691], [3.616, 3.469, 16.723], [4.977, 8.607, 13.992], [1.973, 1.918, 22.393], [8.973, 7.172, 22.399], [7.222, 8.286, 22.69], [8.971, 9.698, 22.209], [8.791, 9.674, 20.141], [5.472, 7.172, 22.398], [1.972, 9.699, 22.206], [8.972, 5.693, 23.781], [8.971, 0.451, 23.79], [1.972, 5.694, 23.781], [0.136, 8.48, 20.471], [9.038, 4.412, 20.045], [0.222, 1.595, 24.205], [1.955, 2.16, 19.849], [5.472, 0.447, 23.788], [3.597, 8.417, 20.53], [5.396, 4.13, 20.081], [3.764, 6.721, 18.462], [4.69, 2.807, 15.192], [8.829, 1.46, 17.12], [3.687, 2.963, 20.607], [7.278, 8.418, 20.544], [8.971, 1.92, 22.395], [3.726, 9.651, 24.162], [4.166, 5.695, 20.566], [3.723, 4.398, 24.151], [1.366, 6.23, 17.772], [0.25, 3.42, 20.427], [0.585, 0.657, 20.203], [5.307, 7.378, 19.78], [8.973, 4.447, 22.193], [5.47, 1.919, 22.394], [7.221, 3.034, 22.676], [1.973, 7.173, 22.398], [7.222, 3.278, 20.5], [6.143, 9.289, 16.654], [1.972, 0.449, 23.788], [6.531, 5.707, 19.435], [0.222, 6.839, 24.21], [5.218, 4.926, 13.776], [7.945, 3.677, 12.029], [4.073, 8.736, 16.548], [1.539, 7.872, 15.643], [6.959, 5.669, 16.993], [2.423, 4.783, 15.876], [5.264, 9.736, 12.316], [7.823, 0.778, 19.721], [7.996, 9.867, 15.802], [2.335, -0.268, 16.568], [9.226, 9.36, 18.09], [7.316, 3.899, 15.558], [0.154, -0.102, 16.068], [2.127, 5.638, 19.827], [3.551, 7.098, 14.35], [9.046, 6.547, 16.889], [6.599, 1.735, 14.841], [-0.154, 3.771, 15.976], [8.197, 9.271, 12.081], [2.369, 2.029, 13.236]]}, "run_times": ["melt and quench of 2 cells with the learned potential PET-MAD, 64 runs (164 atoms): 2,105 to 6,146 s each on 4 vCPUs (AMD EPYC, Intel Xeon).", "r²SCAN relaxation, 128 runs (164 atoms): 163 to 2,644 s each on 16 vCPUs (AMD EPYC, Intel Xeon).", "HSE06 single point, 4 runs (164 atoms): 470 to 730 s each on 16 vCPUs (AMD EPYC, Intel Xeon)."]}